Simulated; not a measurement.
{"formula": "Li2CdCoF6", "space_group": "R3", "property": "magnetic ground state among collinear orders", "method": {"name": "r²SCAN+U (U = 2.3 eV on Co)", "program": "dft", "known_error": "On oxides and halides with a U in our tests, it told rightly whether a magnet has a net moment or is an antiferromagnet in 158 of 184, missed measured ordered moments by 0.3 μB on average, and gave an order to 10 of 11 that really have none. Its competing phases and elements may have used any of our builds. Put on one zero, their energies agreed within 0.13 meV per atom in nine of ten, but about one magnetic run in fifty ended in another state."}, "notes": ["The moments are spins alone, and a site's is that within a sphere whose radius is about 0.4 of its atom's shortest bond.", "In our tests on five chlorides and bromides, the gap in r²SCAN with a U was up to 1.5 eV too narrow. We have tested no fluoride, whose gap may be several eV too narrow."], "caution": "Some of these results are doubtful; see the notes after them.", "values": {"magnetic_order": "ferromagnetic", "kind_of_order_is_decided_in_this_method": false, "net_moment_μB_per_formula_unit": 3.0, "magnetisation_T": 0.32, "site_moments_μB": {"Co": 2.64}, "list_of_orders": [{"order": "spins opposed in none of the Co–Co pairs at 5.24 Å and all at 5.56 Å", "energy_meV_per_magnetic_atom": -0.1}, {"order": "spins opposed in 2/3 of the Co–Co pairs at 5.24 Å and 2/3 at 5.56 Å", "energy_meV_per_magnetic_atom": -0.1}, {"order": "spins opposed in 2/3 of the Co–Co pairs at 5.24 Å and 1/3 at 5.56 Å", "energy_meV_per_magnetic_atom": 0.0}, {"order": "parallel spins", "energy_meV_per_magnetic_atom": 0}]}, "structure": {"cell": {"a": 5.236, "c": 13.997}, "sites": [["Li", "3a", 0, 0, 0], ["Li", "3a", 0, 0, 0.4931], ["Cd", "3a", 0, 0, 0.2121], ["Co", "3a", 0, 0, 0.7044], ["F", "9b", 0.0124, 0.3248, 0.0996], ["F", "9b", 0.0195, 0.6263, 0.2719]], "relaxed_in": "r²SCAN+U (U = 2.3 eV on Co)", "starting_structure": "a calculated one from the Alexandria database"}, "ground_state": {"method": "r²SCAN+U", "program": "dft", "energy_above_hull_meV_per_atom": 39}, "notes_on_the_results": {"notes": ["By their coarse meshes of k-points, the list's energies can be several meV off.", "The lowest orders that were compared lie within 1 meV per magnetic atom of each other, so in this method the crystal would order only below about 10 K, if at all, unless other pairs of spins couple more strongly.", "The magnetic order is undecided, since the lowest states are too close to rank with confidence. One of them has opposed spins and no net moment, and the values are for another.", "No state is clearly lower than this one, of those found from five collinear starts. The list's distances and energies, per Co, are from rougher runs with fewer k-points, on the structure relaxed from parallel spins. With the full k-points, and relaxed only where that promised a gain, the best other state lies 0.1 meV per Co lower. That is so slight that parallel spins are shown by convention. The gap depends on the order: in r²SCAN+U and on the same k-points, another state, with opposed spins and no net moment, has a gap that is 0.09 eV wider. The list leaves out the state without moments, which lies at +3024.", "The electrons with a U may settle in several states, and this is the lowest that a search found in this cell."]}}